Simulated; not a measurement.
{"formula": "TlCuInF6", "space_group": "Imma", "property": "relaxed structure and formation energy", "method": {"name": "r²SCAN", "program": "our DFT code", "known_error": "On oxides and halides in our tests, it missed measured formation enthalpies by 0.07 eV per atom and volumes by 1% on average. Its competing phases and elements may have used any of our builds. Put on one zero, their energies agreed within 0.13 meV per atom in nine of ten, but about one magnetic run in fifty ended in another state."}, "notes": ["The values with spin–orbit coupling rest on a further run, with no atom moved and the spins started along c. All the others leave it out. In our tests on six compounds, our DFT code and VASP differed by 0.01 eV per atom on average in the coupling's effect on the formation energy.", "The hull is built from a list of measured and predicted phases of these elements, in the same method. Most of those were relaxed by a learned potential and then loosely by DFT, which in a few left the potential's cell as it was.", "In our tests the cohesive energies of 22 transition metals missed by 0.4 eV per atom on average, and a compound carries its elements' errors in proportion.", "Without spin–orbit coupling, which lowers free atoms of Tl, Pb, Bi and Po, the cohesive energy is too high.", "A label such as F1 counts that element's sites, in the structure's order.", "Our list of phases has no other structure of this formula, so none was compared.", "Its gap is called direct or indirect in the zone of the magnetic cell, which is twice as large as the crystal's primitive cell and folds its bands.", "r²SCAN can choose the wrong magnetic order, or give one to a crystal that really has none."], "caution": "Some of these results are doubtful; see the notes after them.", "structure": {"cell": {"a": 7.146, "b": 7.787, "c": 11.087}, "sites": [["Tl", "4e", 0, 0.25, 0.5368], ["Cu", "4c", 0.25, 0.25, 0.25], ["In", "4a", 0, 0, 0], ["F", "4e", 0, 0.25, 0.2944], ["F", "4e", 0, 0.25, 0.9276], ["F", "16j", 0.2172, 0.0677, 0.114]], "relaxed_in": "r²SCAN", "before_relaxation": {"source": "a calculated one from the Alexandria database", "space_group": "Imma", "cell": {"a": 7.42, "b": 7.882, "c": 10.935}, "sites": [["Tl", "4e", 0, 0.25, 0.5457], ["Cu", "4c", 0.25, 0.25, 0.25], ["In", "4a", 0, 0, 0], ["F", "4e", 0, 0.25, 0.3014], ["F", "4e", 0, 0.25, 0.9235], ["F", "16j", 0.2137, 0.0663, 0.1162]]}}, "values": {"formation_energy_eV_per_atom": -2.281, "energy_above_hull_meV_per_atom": 36, "cohesive_energy_eV_per_atom": 3.8, "band_gap_eV": 0.97, "gap_is_direct": true, "least_direct_gap_eV": 0.97, "density_g_per_cm3": 5.35, "volume_Å3_per_atom": 17.14, "magnetic_order": "antiferromagnetic", "kind_of_order_is_decided_in_this_method": true, "net_moment_μB_per_formula_unit": 0.0, "formation_energy_with_spin_orbit_eV_per_atom": -2.258, "band_gap_with_spin_orbit_eV": 0.96, "dimensions_of_bonding": 3, "is_polar": false, "nearest_neighbours_Å": {"Cu–F": 1.85, "In–F": 2.07, "Tl–F": 2.69}, "neighbours": {"Tl": "5 F (1 at 2.69 and 4 at 2.98 Å) [4 more F at 3.31 Å]", "Cu": "6 F (2 at 1.85 and 4 at 2.08 Å, the nearest two 180° apart) [CuF₆ octahedron, uneven bonds, angles 85 to 95°]", "In": "6 F (4 at 2.07 and 2 at 2.11 Å) [InF₆ octahedron, angles 83 to 97°]", "F1": "2 Cu at 1.85 Å (149° apart) and 1 Tl at 2.69 Å", "F2": "2 In at 2.11 Å (135° apart)", "F3": "1 In at 2.07 Å, 1 Cu at 2.08 Å (In–F–Cu 134°) and 1 Tl at 2.98 Å"}, "shortest_distances_of_other_pairs_Å": {"Cu–Cu": 3.57, "Tl–Cu": 3.65, "Cu–In": 3.83, "In–In": 3.89, "Tl–Tl": 3.98}, "lowest_mixture_of_other_formulas": [{"formula": "TlIn2F7", "space_group": "Cmmm", "share_of_atoms": 0.556, "formation_energy_eV_per_atom": -2.666, "structure_is_from": "Alexandria"}, {"formula": "TlCuF3", "space_group": "I4/mcm", "share_of_atoms": 0.278, "formation_energy_eV_per_atom": -1.91, "structure_is_from": "our own calculations"}, {"formula": "CuF2", "space_group": "P2_1/c", "share_of_atoms": 0.167, "formation_energy_eV_per_atom": -1.833, "structure_is_from": "the Materials Project"}], "energy_above_that_mixture_meV_per_atom": 36}, "notes_on_the_results": {"notes": ["DFT reaches this structure both by itself and after a learned potential has taken the relaxation's first steps. No distortion of lower symmetry was looked for, except any that an order of spins or orbitals brings, so the crystal may be unstable against one.", "Through its 5 F, Tl shares faces with 2 Cu, and corners with 4 In. Through its 6 F, Cu shares faces with 2 Tl, and corners with 2 Cu (Cu–F–Cu 149°) and 4 In. Through its 6 F, In shares corners with 4 Tl, 4 Cu and 2 In (In–F–In 135°).", "The formation energy is relative to hcp Tl, fcc Cu, tetragonal In and F₂ molecules.", "Without a U, the gap in r²SCAN of a compound with moments on an open d shell can be several times too narrow."]}, "run_times": {"relaxation_and_ground_state": ["The learned potential PET-MAD, first guess at the structure, which DFT may not use (18 atoms): 11 s on 4 vCPUs (AMD EPYC).", "Our DFT code, r²SCAN single point, 5 runs (18 atoms): from 13 s (72 k-points, light settings) to 34 s (4×4×4 k-mesh, spin-polarised, light settings) on 4 vCPUs (Intel Xeon), summing to 1.9 min.", "Our DFT code, r²SCAN single point, 9 runs (spin-polarised): from 5 s (18 atoms, 72 k-points, light settings) to 34 s (72 atoms, 16 k-points, light settings) on 16 vCPUs, summing to 3.0 min.", "Our DFT code, r²SCAN relaxation, 5 runs (spin-polarised): from 19 s (18 atoms, 3×3×3 k-mesh, 5 steps) to 59 s (36 atoms, 36 k-points, 7 steps) on 16 vCPUs (Intel Xeon), summing to 3.0 min.", "Our DFT code, r²SCAN single point with band energies, 4 runs (36 atoms, spin-polarised): from 26 s (24 k-points, bands at 14 k-points) to 66 s (72 k-points, bands at 72 k-points) on 16 vCPUs (Intel Xeon), summing to 3.4 min.", "Our DFT code, r²SCAN+SOC single point with band energies (36 atoms, 24 k-points, bands at 14 k-points): 61 s on 16 vCPUs (AMD EPYC).", "Together these used 2.9 vCPU-hours."]}}